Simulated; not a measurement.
{"formula": "TaPd5Cu2", "space_group": "I4/mmm", "property": "optical response and colour of a metal", "method": {"name": "r²SCAN", "program": "dft", "known_error": "In our tests on 21 metals, its reflectance near 633 nm missed the measured one by 4 percentage points in the median, but by 19 to 28 in copper, TiN and AuAl₂, and in an earlier test by 38 in VN."}, "notes": ["The spectrum is that of independent particles, without local fields or spin–orbit coupling. The free electrons' damping isn't calculated, but taken as 0.1 eV. The transitions between bands are smeared by 0.1 eV, and their lifetimes, which would smooth peaks and dips, are left out.", "A reflectance is a flat surface's at normal incidence, and the colour is that of its mirror reflection in daylight. They and ε are means over polarisations. The film is free-standing and has that mean ε, and the sunlight is AM1.5G. The sphere is far smaller than the wavelength, and a value for a range is a mean over photon energy.", "r²SCAN puts the filled d bands of Cu too high, so any transitions from them begin too low, in a true metal by some tenths of an eV.", "The lowest plasmon is taken as the first energy at which ε₁ rises through zero with an ε₂ under 2, or under 5 if that zero is sharp. The strongest peak of energy loss can lie far higher. Over 8 eV ε₁ often grazes zero, so the plasmon can be many eV wide, and another zero could have counted. Its energy hasn't been tested against measurement."], "values": {"unscreened_plasma_energy_of_free_electrons_eV": 3.39, "least_unscreened_plasma_energy_over_polarisations_eV": 3.22, "polarisation_of_plasmon_and_onset": "along c", "lowest_plasmon_eV": 8.92, "interband_onset_eV": null, "reflectance_percent": {"450 nm": 60, "550 nm": 61, "633 nm": 62, "650 nm": 62}, "permittivity_at_633_nm": {"ε1": -0.4, "ε2": 33}, "interband_ε2": {"0.5 eV": 37, "0.75 eV": 26, "1 eV": 31, "1.25 eV": 43, "1.5 eV": 45, "2 eV": 32, "3 eV": 20, "5 eV": 6.1}, "plasmonic_quality_−ε1/ε2_at_633_nm": 0.01, "colour_CIELAB": {"L*": 82, "a*": -1, "b*": 1, "C*": 1}, "sunlight_absorbed_by_an_opaque_piece_percent": 39, "daylight_through_a_10_nm_film_percent": 14, "width_of_hyperbolic_range_eV": 0.0, "absorption_of_a_small_sphere_in_water_um2_per_um3": {"400 to 700 nm": 10, "700 to 1350 nm": 2.8}, "mean_interband_ε2_from_800_to_2500_nm": 35}, "structure": {"cell": {"a": 3.961, "c": 14.518}, "sites": [["Ta", "2a", 0, 0, 0], ["Pd", "2b", 0, 0, 0.5], ["Pd", "8g", 0, 0.5, 0.1303], ["Cu", "4e", 0, 0, 0.2526]], "relaxed_in": "r²SCAN", "starting_structure": "a guess, made by putting other elements into another crystal's structure, and relaxing or resizing it with learned potentials"}, "ground_state": {"method": "r²SCAN", "program": "dft", "energy_above_hull_meV_per_atom": 0, "magnetic_order": "none"}, "notes_on_the_results": {"notes": ["The free electrons' plasma energy is 3.39 eV (3.2 across c and 3.7 along c). The plasmon is given for light polarised along c, where the crystal conducts best. That polarisation's ε₁ first rises through zero at 0.73 eV, but with an ε₂ of 27 that is too damped to count as a plasmon. The lowest zero that is sharp, or has little loss, is the plasmon at 8.92 eV.", "Up to 8 eV, the mean ε₂ of the transitions between bands has a local peak of 45 at 1.5 eV. For light polarised along c, the ε₂ of the transitions between bands is already over 1 at 0.3 eV, the lowest energy that is looked at, so no onset is given. A clear window, in which it stays under 1 just above the plasmon, is looked for only where the plasmon lies under 5 eV.", "At 633 nm, by axis, ε is 0.74 + 37i across c and −2.7 + 25i along c. Depending on the polarisation, it reflects 63% across c and 59% along c, a contrast of 4 points.", "The absorption of a small sphere of it in water has no strong, clear peak between 0.5 and 5 eV, but rises to 88 μm² per μm³ by 5 eV. The sphere's plasmon needs ε₁ near −3.5 and a small ε₂.", "From 2.03 eV to 2.72 eV, ε₁ is negative for one polarisation and positive for another, and that is the widest of several such stretches. But to count as hyperbolic it has to be larger in size than ε₂ in both, and no such range is 0.05 eV wide. Within that stretch it comes nearest at 2.22 eV, where ε is −3.2 + 32i across c and 2.5 + 25i along c."]}, "run_times": {"this_property": ["r²SCAN single point with independent-particle optics (8 atoms, 512 k-points, 138 bands, k·p interpolation between the k-points): 1.8 min on 4 vCPUs (AMD EPYC)."]}}